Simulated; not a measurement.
{"formula": "Rb4Ge(P2S6)2", "space_group": "C2/c", "property": "relaxed structure and ground state", "method": {"name": "PBE0", "program": "dft", "in_general": "The crystal is relaxed with density functional theory in a plane-wave PAW code, using PBE0, a hybrid functional with a quarter of exact exchange, with spin. DFT starts from a learned potential's guess (PET-MAD or PET-OMat) where that lies near the starting structure, and from the starting structure too where the guess goes far. A few collinear magnetic orders are tried wherever a moment survives, and the relaxation keeps the starting symmetry unless such an order lowers it. All this is at 0 K, for perfectly ordered crystals, without zero-point energy, spin–orbit coupling, a Hubbard U or long-range dispersion forces. Here r²SCAN relaxes each crystal first and searches its magnetic orders. PBE0 then relaxes it again on a coarser k-mesh, and its energy is corrected to the usual mesh by the change that r²SCAN shows between the two. In HSE06, where we tested it, that leaves an error of about 2 meV per atom in an insulator, and up to 20 in a metal. Where both functionals give a crystal no moments and a gap of over 0.15 eV, and r²SCAN shows that the coarser mesh displaces its structure, that is corrected in the same way.", "caveats": ["Here k is in the reciprocal axes of the conventional cell. PBE0 is meant for wide gaps. In our tests, those that it put under 5 eV were 0.5 eV too wide on average, though ZnO's and AgCl's were a little too narrow."]}, "structure": {"cell": {"a": 12.831, "b": 8.368, "c": 24.055, "beta": 101.93}, "sites": [["Rb", "8f", 0.0983, 0.0663, 0.1807], ["Rb", "8f", 0.189, 0.4839, 0.5464], ["Ge", "4e", 0, 0.526, 0.25], ["P", "8f", 0.0941, 0.3071, 0.8711], ["P", "8f", 0.1418, 0.4341, 0.3822], ["S", "8f", 0.0385, 0.314, 0.4161], ["S", "8f", 0.0591, 0.3414, 0.683], ["S", "8f", 0.0713, 0.2231, 0.9437], ["S", "8f", 0.1343, 0.3719, 0.294], ["S", "8f", 0.1876, 0.1889, 0.8293], ["S", "8f", 0.2073, 0.0789, 0.579]], "relaxed_in": "PBE0", "starting_structure": "a measured one from the Crystallography Open Database", "before_relaxation": {"space_group": "C2/c", "cell": {"a": 12.322, "b": 8.046, "c": 23.574, "beta": 100.62}, "sites": [["Rb", "8f", 0.0935, 0.0725, 0.1861], ["Rb", "8f", 0.1882, 0.4802, 0.5482], ["Ge", "4e", 0, 0.5259, 0.25], ["P", "8f", 0.0905, 0.2996, 0.8719], ["P", "8f", 0.146, 0.4361, 0.3837], ["S", "8f", 0.0431, 0.303, 0.4194], ["S", "8f", 0.0674, 0.343, 0.6817], ["S", "8f", 0.0683, 0.2154, 0.9465], ["S", "8f", 0.1393, 0.3682, 0.2941], ["S", "8f", 0.1826, 0.1726, 0.8266], ["S", "8f", 0.1983, 0.0642, 0.5784]]}}, "values": {"volume_Å3_per_atom": 30.09, "density_g_per_cm3": 2.43, "formation_energy_eV_per_atom": -0.764, "band_gap_eV": 4.11, "least_direct_gap_eV": 4.15, "magnetic_order": "none"}, "measured": ["Measured at an unlisted temperature: a = 12.322 Å, b = 8.046 Å, c = 23.574 Å and β = 100.62° (Morris et al., Journal of the American Chemical Society, 2012; COD 4119039). The relaxed volume is 10.0% larger. In the measured cell, the relaxed fractional coordinates put every atom within 0.17 Å of its measured place."], "notes_on_the_results": {"notes": ["Relaxed Rb₄Ge(P₂S₆)₂: space group C2/c, 42 atoms in the primitive cell, 30.09 Å³ per atom, 2.43 g/cm³", "Neighbours: Rb1 and Rb2 have 10 S at 3.29 to 4.24 Å [2 more S at 4.97 to 5.04 Å]. Ge has 4 S (2 at 2.21 and 2 at 2.24 Å) [GeS₄ tetrahedron, angles 107 to 120°]. P1 and P2 have 3 S at 1.96 to 2.17 Å and 1 P at 2.25 Å. S1 and S6 have 1 P at 1.97 Å and 3 Rb at 3.29 to 3.65 Å. S2 has 1 P at 2.14 Å, 1 Ge at 2.21 Å (P–S–Ge 96°) and 2 Rb at 3.45 and 4.16 Å. S3 has 1 P at 1.96 Å and 4 Rb at 3.58 to 4.11 Å. S4 has 1 P at 2.17 Å, 1 Ge at 2.24 Å (P–S–Ge 101°) and 3 Rb (1 at 3.70, 1 at 3.73 and 1 at 4.07 Å). S5 has 1 P at 1.98 Å and 4 Rb (2 at 3.47 to 3.53 and 2 at 4.12 to 4.21 Å). The shortest Rb–P distance is 3.89 Å.", "Formation energy: −0.764 eV per atom, from bcc Rb (space group Im-3m), Ge (space group Fd-3m), black P (space group Cmce; measured enthalpies usually start from red P or else from white P, which lies higher) and orthorhombic S₈ (space group Fddd).", "Magnetism: no moments.", "r²SCAN had relaxed the crystal to 28.48 Å³ per atom.", "Band gap (PBE0): 4.11 eV, indirect, from a point near k = (0.47, 0.02, −0.56) to Γ. At their nearest, the two edges' k-points lie 0.25 Å⁻¹ apart. The least direct gap is 4.15 eV, at Γ. On this structure r²SCAN's gap is 2.65 eV, and its least direct gap is 2.69 eV. Here k is in the reciprocal axes of the conventional cell. PBE0 is meant for wide gaps. In our tests, those that it put under 5 eV were 0.5 eV too wide on average, though ZnO's and AgCl's were a little too narrow."]}, "run_times": {"this_calculation": ["The learned potential PET-MAD, first guess at the structure, which DFT may not use (42 atoms): 11 s on 4 vCPUs (Intel Xeon).", "r²SCAN single point, 4 runs (42 atoms): from 6 s (9 k-points) to 73 s (36 k-points) on 16 vCPUs, summing to 1.8 min.", "r²SCAN relaxation (42 atoms, 9 k-points, 7 steps): 23 s on 16 vCPUs (AMD EPYC).", "PBE0 relaxation (42 atoms, 9 k-points, 9 steps): 2.8 min on 32 vCPUs (AMD EPYC).", "r²SCAN single point with band energies, 3 runs (42 atoms, 9 k-points): from 17 s (bands at 31 k-points) to 53 s (bands at 41 k-points) on 16 vCPUs (AMD EPYC), summing to 96 s.", "PBE0 single point with band energies (42 atoms, 9 k-points, bands at 2 k-points): 68 s on 32 vCPUs (AMD EPYC).", "Together these used 3.1 vCPU-hours."]}}